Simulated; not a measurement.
{"material": "amorphous Al₁O₀.₆N₀.₆ on Si₃Ge", "family": "amorphous insulators on silicon, germanium and other cubic channels", "design": {"channel": "Si3Ge", "host": "Al", "guest": "Al", "share": 0.5, "nitrogen": 0.5}, "what": "band alignment of amorphous Al₁O₀.₆N₀.₆ and Si₃Ge(001), as the mean of 10 stacks", "method": "A stack is periodic, with two abrupt interfaces on Si₃Ge(001), and has no native oxide, interlayer or hydrogen. No fixed charge is added. The insulator has just enough extra anions to take the electrons of the faces' cut bonds. The channel is an unstrained, ordered cell of eight atoms, and not a random alloy. The insulator was melted and quenched between the faces by the learned potential PET-MAD, with every mass set to 25 u, under restraints that keep the channel whole, its back bonds free of anions, the anions apart and the film unpolarised. Then r²SCAN relaxed it for up to about eight steps at one k-point, with the channel's inner planes held, and lined up the two sides by the potentials at their atoms. The insulator's edges are medians over 6 cells of the glass alone, which PET-MAD quenched and r²SCAN relaxed. They are from PBE0 with 1/ε∞ of exact exchange, in one snapshot of PET-MAD's zero-point and 300 K vibrations. The channel's edges are HSE06's at r²SCAN's lattice, with the valence edge raised as spin–orbit coupling raises r²SCAN's. The code is our DFT code, but for the channel's lattice and spin–orbit shift and the glass's ε∞, which are VASP's. VASP is version 6.6.1, in our patched build r9 for the channel, and our patched build r10 for the permittivity. Stacks and cells of the glass are tested by their structures, with limits of our own, and those that fail are left out of the means. A stack fails if no chain of bonds leads through its insulator, if it holds a molecule of N₂, or if it partly crystallised. A cell of the glass fails for either of the last two reasons, and also counts as partly crystallised if neighbouring cations' bond-order vectors q₆ overlap by over 0.5 on average. One with a bond between two anions is also run in r²SCAN on 2×2×2 k-points, and fails unless it has a gap of at least 0.5 eV there. Any that fail several tests are counted under only one. The method's own check against measurements was made without these tests. PET-MAD gives forces in two ways, as the gradient of its energy and by a quicker direct prediction, which needn't agree with it. The glass alone was quenched with the gradient. The stacks, and the glasses in the method's own check against measurements, were quenched with the direct forces. On average, the middles of the stacks' films are 91% as dense as the glass. In 4 of the 10 stacks that count, the potential bends inside the channel as if that had lost electrons to the film. The optical permittivity is from r²SCAN in VASP.", "check_against_measurements": {"summary": "This method failed its check, against internal photoemission from one group on 12 channels and photoemission from seven groups on silicon. Between channels, a change in the insulator's conduction edge over the channel's valence edge was 0.68 eV off (root mean square), where 0.5 was allowed and predicting no change gives 0.70. A change of insulator was 0.69 eV off for electrons, against 0.64, and 0.87 for holes, against 0.92. Without silica, both were about twice as far off as predicting no change. Against internal photoemission, the conduction edges of insulators other than silica lay 0.5 eV too low on silicon, on average, and 0.5 eV too high on germanium. Barriers for holes were 0.7 eV too high on average, and Al₂O₃'s and HfO₂'s on silicon 0.9 to 2.3 eV too high. Nine of the alloy channels weren't compared, SiGe among them. The channel's gap, which the barrier for electrons subtracts, is unchecked, as are the density, the permittivity and the bonds.", "properties": {}}, "caveats": ["The potential feels no long-range field, and it sets where the ions near the interface end up, and so the interface's dipole. Melting eight pairs again in r²SCAN moved their mean barriers by up to 0.7 eV, and the standard errors leave that out.", "A stack has a gap if r²SCAN gives it over 0.3 eV at its one k-point. The others are averaged in, and the mean is unsound if they are the majority.", "By our own rule, a cell is partly crystallised if its cations' strongest Bragg peak is over half a perfect crystal's. Glassy ones have 0.15 to 0.4 of it, and some lie between.", "The hybrid's gaps of these glasses can miss those of real films by about 2 eV either way. Silica's is 9.9 eV against a measured 8.9 (Afanas'ev and Stesmans, 2000)."], "percent_of_stacks_with_a_gap": 60.0, "channel_gap_ev": 0.915, "values": {"electron_barrier_ev": null, "hole_barrier_ev": null, "insulator_gap_ev": 4.998, "density_g_cm3": 3.007, "optical_permittivity": 3.534}, "standard_errors_of_sampling": {"electron_barrier_ev": null, "hole_barrier_ev": null, "insulator_gap_ev": 0.116, "density_g_cm3": 0.029, "optical_permittivity": 0.027}, "standard_deviation_between_stacks_ev": null, "with_the_glass_edges_from": {"r2scan": {"electron_barrier_ev": null, "hole_barrier_ev": null}, "hse06": {"electron_barrier_ev": null, "hole_barrier_ev": null}, "dielectric_dependent_pbe0_at_rest": {"electron_barrier_ev": null, "hole_barrier_ev": null}}, "tests_of_the_structures": {"stacks": {"calculated": 10, "passed": 10}, "cells_of_the_glass": {"calculated": 6, "passed": 6}}, "definitions": "The barrier for holes is the channel's valence edge less the insulator's, and that for electrons is the insulator's conduction edge less the channel's. By our own rule, the glass's valence edge passes over one filled level for every 20 anions, which in oxides usually puts it 0.2 to 0.7 eV under the highest, and with nitrogen can put it further. Its conduction edge passes over up to as many empty levels that are spread over fewer than ten atoms.", "notes_on_the_results": {"why_null": "On silicon, melts by this potential put the conduction edges of Al₂O₃, AlN and ZrO₂ 0.9 to 1.7 eV below those from internal photoemission. Si₃Ge wasn't compared, but its faces are mostly silicon, so its barriers are left null too where the cations are mostly Al or mostly Zr. Values of electron_barrier_ev, hole_barrier_ev and standard_deviation_between_stacks_ev that aren't known to be sound are left out."}, "run_times": ["r²SCAN and HSE06 on the channel's crystal in our DFT code (8 atoms): 120 s on 16 vCPUs (Intel Xeon).", "melt and quench of the insulator on the channel with PET-MAD, 10 runs (257 atoms): 1,150 to 2,511 s each on 16 vCPUs (AMD EPYC).", "r²SCAN relaxation of the stack in our DFT code, 10 runs (257 atoms): 114 to 395 s each on 16 vCPUs (AMD EPYC, Intel Xeon).", "melt, quench and vibrations of the glass with PET-MAD, on its energy's gradient, 6 runs (132 atoms): 3,663 to 5,017 s each on 4 vCPUs (Intel Xeon).", "r²SCAN relaxation of the glass in our DFT code, 6 runs (132 atoms): 74 to 415 s each on 16 vCPUs (AMD EPYC, Intel Xeon).", "levels of the glass in our DFT code, once with HSE06 and twice with dielectric-dependent PBE0, 6 runs (132 atoms): 124 to 283 s each on 16 vCPUs (AMD EPYC)."]}